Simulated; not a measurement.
{"molecule": "As(OMe)2", "what": "The cross section and rate for the ionisation of dimethoxoarsenic by electrons, with its polarisability, in the gas", "formula": "C2H6AsO2", "ligands": {"OMe": "methoxo"}, "about": "Each species is calculated as one molecule in vacuum, in its lowest form found. Molecules are chosen to fill series, and some have never been made.", "series": ["The ions of M(OMe)2, in the gas", "The ions of AsX2, in the gas", "The ions of AsH₂₋ₙ(OMe)ₙ, in the gas", "The ions of As(OMe)ₙ, in the gas"], "method": {"structure": "The lowest form found of the neutral, a doublet, from starts that the learned potential OrbMol-v2 proposed. It was relaxed in ωB97X-D3(BJ), in PySCF.", "cross_section": "The binary-encounter-Bethe (BEB) model of Kim and Rudd (Phys. Rev. A 50, 3954), a formula with no fitted constant, on the binding and kinetic energies of Hartree–Fock orbitals from PySCF 2.15.1. Those are in def2-TZVP. The level with the largest share (96%) of the orbital that ωB97X-D3(BJ)'s ion lacks is moved to ωB97M-V's vertical ionisation energy, as is any that lies above that, and the others keep Hartree–Fock's energies, which are often too deep. The rates depend strongly on those levels, so they're rougher than the peak. It's the total over all the ions that a collision gives, but leaves out excitation followed by autoionisation. Orbitals of like energies are listed together. Atoms beyond Ne have that basis uncontracted, and SBKJC core potentials, after Huo and Kim (Chem. Phys. Lett. 319, 576). Ionisation from those cores is left out.", "on_G₀W₀'s_levels": "The same sum, on ωB97X-D3(BJ)'s orbitals in that basis, with their binding energies from PySCF's G₀W₀ (density-fitted, by analytic continuation), and with no level moved. Each estimates a band of the photoelectron spectrum, without spin–orbit coupling, though beyond about 20 eV a real band often breaks up into satellites. Levels that DFT puts deeper than 40 eV only keep DFT's energies, and are marked so. A level's make-up is Löwdin's, in the free atoms' orbitals. Each spin has levels of its own, which only roughly stand for the ion's multiplets.", "dipole_and_polarisability": "ωB97M-V without its VV10 term, in PySCF, with all electrons in x2c-TZVPPall and diffuse functions. The polarisability is the electronic part alone, from the dipole in small static fields."}, "checks_against_measurements": ["On 13 measured peak cross sections of main-group molecules (etchants, CO2 and halides of Si, Ga, Ge and Sn), BEB on Hartree–Fock's levels is off by a mean of 1.54 Å² (20.6%), and it misses the limits that were set beforehand (20% in values, 50% in their differences, and 85% of those with the right sign). Its mean signed error is -9.8%, and its largest is 3.71 Å². Its differences between related molecules are 38% off, and 10 of the 11 that are clearly not zero have the right sign. On those 13, BEB on G₀W₀'s levels is off by 22.7%, and misses the limits too. On 7 more (alcohols, oxides of nitrogen and C2H2), which are too few to judge, the two are off by 12.5% and 20.6%, or 16.1% and 19.5% with a rough value for SiMe4.", "The rates, and the cross sections away from the peak, aren't checked.", "On 240 measured photoelectron bands up to 20 eV, of 50 small closed-shell molecules with no metal (matched in order), G₀W₀ is off by a mean of 0.24 eV (1.6%) and at most 1.0 eV, which passes the limit of 3% that was set beforehand. On 58 measured first bands of closed shells, many with heavy atoms, G₀W₀ is off by a mean of 0.15 eV (1.3%) and at most 0.5 eV, which passes the limit of 3% that was set beforehand. Radicals' aren't checked.", "On 16 measured polarisabilities (of hydrides, halides, three metallocenes and OsO4), ωB97M-V is off by a mean of 0.31 Å³ (3.6%), which passes the limit of 6% that was set beforehand, as do its trends. It had no case like this one, so this counts as unchecked."], "vertical_ionisation_energy_eV": {"ωB97M-V": 7.82, "PBE0-D3(BJ)": 7.89, "r²SCAN-D4": 7.86, "B2GP-PLYP-D3(BJ)": 7.77, "CCSD(T)": 7.8}, "Hartree–Fock_orbitals_[binding_eV,kinetic_eV,electrons]": [[8.8, 24.6, 1, "moved to the ionisation energy"], [11.1, 42.1, 1], [11.8, 47.1, 1], [12.3, 55.6, 2], [12.9, 46.7, 1], [13.0, 42.0, 2], [13.3, 42.2, 1], [14.3, 43.1, 1], [14.8, 42.5, 1], [16.4, 36.2, 3], [16.6, 43.1, 1], [16.7, 38.3, 1], [17.1, 43.8, 1], [17.6, 33.5, 2], [17.7, 39.0, 2], [20.4, 36.0, 1], [21.5, 34.2, 1], [25.2, 40.5, 3], [25.7, 36.5, 1], [36.1, 70.8, 2], [37.0, 65.3, 2], [306.8, 436.0, 4], [559.4, 794.5, 4]], "BEB_cross_section_Å²": {"8 eV": 0.0239, "10 eV": 0.309, "12 eV": 0.61, "15 eV": 1.56, "20 eV": 3.77, "30 eV": 7.5, "50 eV": 10.8, "70 eV": 11.7, "100 eV": 11.6, "200 eV": 9.42, "500 eV": 5.63, "1000 eV": 3.44}, "its_peak": {"eV": 80, "Å²": 11.8}, "BEB_rate_coefficient_for_Maxwellian_electrons_m³_per_s": {"kT = 2 eV": {"value": 3.9e-16, "with_the_methods'_highest_and_lowest_ionisation_energies": [3.8e-16, 4e-16]}, "kT = 3 eV": {"value": 2.5e-15, "with_the_methods'_highest_and_lowest_ionisation_energies": [2.5e-15, 2.5e-15]}, "kT = 5 eV": {"value": 1.5e-14, "with_the_methods'_highest_and_lowest_ionisation_energies": [1.5e-14, 1.5e-14]}, "kT = 10 eV": {"value": 7.6e-14, "with_the_methods'_highest_and_lowest_ionisation_energies": [7.6e-14, 7.6e-14]}}, "on_G₀W₀'s_levels": {"G₀W₀_levels_[binding_eV,kinetic_eV,electrons,make-up]": [[8.0, 27.0, 1, "80% As 4p"], [10.3, 52.5, 1, "66% O 2p"], [10.8, 56.6, 2, "73% O 2p"], [10.9, 59.0, 1, "77% O 2p"], [11.8, 47.7, 1, "53% O 2p"], [11.9, 40.9, 2, "43% O 2p"], [12.2, 44.1, 1, "45% O 2p, 20% H 1s"], [13.3, 46.3, 1, "40% O 2p"], [13.7, 46.1, 1, "38% O 2p, 20% C 2p"], [15.3, 34.5, 4, "48% C 2p, 25% H 1s"], [15.6, 40.1, 2, "38% O 2p, 36% C 2p"], [16.2, 31.2, 2, "44% C 2p, 26% O 2p"], [16.3, 41.4, 2, "44% O 2p, 31% C 2p"], [18.8, 36.4, 1, "30% As 4s, 26% O 2p"], [19.3, 36.0, 1, "32% As 4s, 20% O 2p"], [22.4, 43.6, 2, "38% C 2s, 31% H 1s"], [22.9, 37.1, 2, "34% C 2s, 24% H 1s"], [30.6, 71.2, 2, "68% O 2s"], [31.4, 64.4, 2, "62% O 2s"], [280.8, 435.6, 4, "99% C 1s", "DFT's"], [523.0, 793.9, 4, "100% O 1s", "DFT's"]], "BEB_cross_section_Å²": {"10 eV": 0.25, "12 eV": 0.711, "15 eV": 1.98, "20 eV": 4.73, "30 eV": 8.9, "50 eV": 12.5, "70 eV": 13.3, "100 eV": 13.1, "200 eV": 10.5, "500 eV": 6.25, "1000 eV": 3.8}, "its_peak": {"eV": 77, "Å²": 13.4}, "BEB_rate_coefficient_for_Maxwellian_electrons_m³_per_s": {"kT = 2 eV": 4.3e-16, "kT = 3 eV": 3e-15, "kT = 5 eV": 1.8e-14, "kT = 10 eV": 9.1e-14}, "agreement": "Its first level, at 8.03 eV, is 3% above ωB97M-V's vertical ionisation energy. Its peak is 13% above that on Hartree–Fock's levels, and its rate at kT = 3 eV is 19% above theirs."}, "in_ωB97M-V": {"dipole_moment_D": 0.79, "mean_polarisability_Å³": 9.71}, "atoms_in_ωB97X-D3(BJ)_Å": "As 0.000 0.000 0.000; C -2.409 -0.456 1.283; O -1.676 0.411 0.423; H -2.617 -1.411 0.788; H -1.866 -0.653 2.212; H -3.353 0.037 1.517; C 0.603 0.957 2.525; O 0.707 -0.141 1.624; H 0.988 0.624 3.491; H 1.199 1.807 2.176; H -0.435 1.281 2.645", "run_times": ["ωB97X-D3(BJ) relaxations of a neutral species, with its vibrations, and its single points in four functionals and with spin–orbit coupling, and its ions at that structure, its Hartree–Fock orbitals and its dipole in small fields, in PySCF (11 atoms): 1,292 s on 4 vCPUs (AMD EPYC).", "ωB97X-D3(BJ) single points of a neutral and its cation, with the neutral's Hartree–Fock orbitals and G0W0 levels, in PySCF (11 atoms): 88 s on 4 vCPUs (AMD EPYC)."]}